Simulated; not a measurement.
{"formula": "PbO", "space_group": "P4/nmm", "property": "the electronic and static permittivities, Born charges and optical vibrations at Γ", "method": {"name": "the dielectric response, starting from the crystal as relaxed in revPBE", "program": "our DFT code", "run_in": "revPBE", "as_run": ["Our DFT code calculated the response to a field and the vibrations at Γ by perturbation theory in revPBE, for the relaxed crystal."], "by_quantity": ["birefringence: revPBE, of the electrons alone, at long wavelengths; in size", "refractive index: revPBE, of the electrons alone, at long wavelengths"], "in_general": "Perturbation theory gives the electronic permittivity and, except in most magnets, the Born charges. Where it can't take the ground state's functional, another stands in. Harmonic vibrations give the ions' part. Against measurements, r²SCAN's electronic permittivity was typically 5% off (HSE06's 2%), at worst 31% high or 66% low, and the top frequency 3%. Across 120 crystals, r²SCAN's static permittivity was typically 4% off below 20, and 21% above. Our DFT code gives the electrons' response and force constants. A repeat uses VASP. Our own scripts take slopes where runs give only forces or Berry phases, impose symmetry and sum rules, find the modes, and apply Gonze and Lee's formulas."}, "notes": ["Our DFT code calculated the response to a field and the vibrations at Γ by perturbation theory in revPBE, for the relaxed crystal."], "caution": "Some of these results are doubtful; see the notes after them.", "values": {"electronic_permittivity": 3.25, "static_permittivity": 9.2, "refractive_index": 1.802, "birefringence": 0.421, "lowest_optical_vibration_at_Γ_in_cm⁻¹": 73, "highest_vibration_at_Γ_without_the_longitudinal_shift_in_cm⁻¹": 430, "highest_vibration_at_Γ_with_the_longitudinal_shift_in_cm⁻¹": 443}, "structure": {"origin_choice": 2, "cell": {"a": 4.098, "c": 8.657}, "sites": [["Pb", "2c", 0.25, 0.25, 0.1375], ["O", "2a", 0.75, 0.25, 0]], "relaxed_in": "revPBE", "starting_structure": "a measured one from the Crystallography Open Database"}, "notes_on_the_results": {"notes": ["Electronic permittivity ε∞, with the ions held: 3.73 in the plane of a and b and 2.28 along c, with a mean of 3.25. Well below the gap and above the vibrations, the mean gives a refractive index of 1.802, and the birefringence is 0.421, with the lower index for a field along c.", "Born charges in e, as means over directions: Pb +2.27 (principal values +0.77, +3.01 and +3.01), O −2.27 (principal values −3.01, −3.01 and −0.77).", "Static permittivity, with the ions free and the cell held: 12.6 in the plane of a and b and 2.43 along c, with a mean of 9.23. Of the 5.98 that the ions add to the mean, 5.93 comes from the vibration at 216 cm⁻¹ (kinetic energy 93% O). The polar vibrations' mean frequency, weighted by what each adds and taken over inverse squares, is 216 cm⁻¹.", "Optical vibrations at Γ, without the longitudinal shift, in cm⁻¹: 73 (×2), 135, 216* (×2), 316, 364 (×2), 430*. Those marked * are infrared-active. The lowest one's kinetic energy is 100% Pb, and the highest one's 93% O. With the field that a long polar wave brings, the highest frequency in any direction is 443 cm⁻¹."], "on_the_method": {"caveats": ["Its layers, chains or molecules are all but unbound in this functional, so its volume probably depends on where the relaxation stopped."]}}, "run_times": {"this_calculation": ["Our DFT code, revPBE DFPT Γ-point phonons, permittivity and Born charges with their ground state (4 atoms, 100 k-points, 400-point k-mesh for the field's response in a reduced basis, 1,176-point k-mesh for the sum of the electric susceptibility): 29 s on 4 vCPUs (AMD EPYC)."]}}